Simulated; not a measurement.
{"formula": "SrPtSb", "space_group": "P6_3/mmc", "property": "plasma frequency and Fermi velocity", "method": {"name": "r²SCAN+rVV10", "program": "The DFT code and BoltzTraP2 26.3.1", "known_error": "In our tests on 28 metals, its plasma frequencies missed the measured ones by 13% in the median and were mostly too high, most of all in the magnets Fe and FeSn, at 1.7 and 2.6 times the measured."}, "notes": ["BoltzTraP2 interpolated the bands from 924 irreducible k-points. The sums over the Fermi surface are at 300 K, without spin–orbit coupling. The plasma frequency is Drude's, unscreened. All electrons are taken to have one mean free path λ, which isn't calculated. Correlations that make electrons heavier are left out."], "structure": {"cell": {"a": 4.506, "c": 18.171}, "sites": [["Sr", "2a", 0, 0, 0], ["Sr", "2b", 0, 0, 0.25], ["Pt", "4f", "1/3", "2/3", 0.1234], ["Sb", "4f", "1/3", "2/3", 0.6265]], "relaxed_in": "r²SCAN+rVV10", "starting_structure": "a calculated one from the Alexandria database"}, "values": {"plasma_frequency_eV": 4.67, "rms_fermi_velocity_1e5_m_per_s": 6.49, "resistivity_times_mean_free_path_1e-16_ohm_m2": 16.7, "lowest_plasma_frequency_eV": 1.89, "highest_plasma_frequency_eV": 5.56, "resistivity_times_mean_free_path_along_best_axis_1e-16_ohm_m2": 12.5, "resistivity_times_mean_free_path_along_worst_axis_1e-16_ohm_m2": 51.1}, "ground_state": {"method": "r²SCAN+rVV10", "program": "dft", "energy_above_hull_meV_per_atom": 10, "magnetic_order": "none"}, "notes_on_the_results": {"notes": ["The plasma frequency is 5.56 eV in the ab plane and 1.89 along c, with a root mean square of 4.67. On their own k-mesh, these sums have 0.53 states per eV and atom at the Fermi level.", "The resistivity times λ is 12.5 × 10⁻¹⁶ Ω m² in the ab plane and 51.1 along c, with a harmonic mean of 16.7.", "The remaining notes are on the crystal's structure and ground state.", "The crystal lies 10 meV per atom above another structure of this formula, one from Alexandria in space group I4_1md."]}, "run_times": {"this_property": ["r²SCAN+rVV10 single point with band energies, 9 runs (12 atoms, 243 k-points): from 10 s (bands at 28 k-points) to 69 s (bands at 320 k-points) on 16 vCPUs (Intel Xeon), summing to 6.8 min.", "BoltzTraP2, band interpolation and Boltzmann transport, 5 runs (12 atoms, 8 bands): from 5 s (28 irreducible k-points) to 18 s (924 irreducible k-points) on 4 vCPUs (AMD EPYC), summing to 50 s.", "Together these used 1.9 vCPU-hours."]}}